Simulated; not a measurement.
{"formula": "EuS", "space_group": "Fm-3m", "property": "sound speeds, the Debye temperature, and rough estimates of the thermal conductivity", "method": {"name": "Christoffel's equation for sound, starting from the crystal as relaxed in PBEsol", "program": "dft", "run_in": "PBEsol", "by_quantity": ["Debye temperature, longitudinal speed of sound, transverse speed of sound: PBEsol, from the elastic constants"], "in_general": "The elastic constants, from strained cells in the ground state's own method, give the speeds and the Debye temperature. Cahill's model gives the conductivity of a glass, and Slack's formula a rough one for the crystal, with no scattering calculated and the anharmonicity guessed from Poisson's ratio. In our test on 51 measured crystals, with r²SCAN's elastic constants, Slack's was typically off by a factor of 2.6, either way. The ground state's own program gives the stresses. Our own scripts fit the elastic constants to them, and apply the published formulas.", "caveats": ["The ground state's runs didn't search the filling of the open d or f shell, so a state of lower energy, perhaps with a gap, may have been missed."]}, "structure": {"cell": {"a": 5.727}, "sites": [["Eu", "4a", 0, 0, 0], ["S", "4b", 0.5, 0.5, 0.5]], "relaxed_in": "PBEsol", "starting_structure": "a measured one from the Crystallography Open Database"}, "values": {"longitudinal_sound_speed_of_a_polycrystal_in_km/s": 4.29, "shear_sound_speed_of_a_polycrystal_in_km/s": 2.61, "Debye_mean_of_the_sound_speeds_in_km/s": 2.82, "highest_sound_speed_in_any_direction_in_km/s": 5.01, "lowest_sound_speed_in_any_direction_in_km/s": 2.15, "acoustic_impedance_of_a_polycrystal_in_MRayl": 27.9, "Debye_temperature_from_the_elastic_constants_in_K": 293, "least_lattice_thermal_conductivity_at_300_K_by_Cahill's_model_in_W/(m_K)": 0.61, "lattice_thermal_conductivity_at_300_K_by_Slack's_formula_in_W/(m_K)": null}, "notes_on_the_results": {"notes": ["Sound, from the elastic constants by the DFT code's PBEsol: in a polycrystal 4.29 km/s lengthwise and 2.61 in shear, from a bulk modulus of 60.5 GPa, a shear modulus of 44.4 GPa and a density of 6.51 g/cm³. Its acoustic impedance is 27.9 MRayl.", "The three waves' speeds in km/s are 5.01, 2.15 and 2.15 along a. Over all directions they range from 2.15 to 5.01.", "Debye temperature: 293 K, from a mean speed of 2.82 km/s, which is over the single crystal's directions and weights the slowest waves most.", "Cahill's model gives 0.61 W/(m K) at 300 K for the conductivity that its lattice would have as a glass, which is roughly the least that it could have.", "In PBEsol it is a metal, whose electrons carry and scatter heat, so Slack's estimate is left out."]}, "run_times": {"this_calculation": ["PBEsol relaxation in a fixed cell for the elastic constants, 2 runs (2 atoms, 20×20×20 k-mesh, spin-polarised, 1 step): 15 to 17 s each on 16 vCPUs (Intel Xeon).", "PBEsol relaxation in a fixed cell for the elastic constants (2 atoms, 20×20×20 k-mesh, spin-polarised, 1 step): 23 s on 4 vCPUs (Intel Xeon).", "Together these used 10 vCPU-minutes."]}}